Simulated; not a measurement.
{"formula": "Ta5Nb6Pd", "space_group": "Immm", "property": "optical response and colour of a metal", "method": {"name": "r²SCAN", "program": "dft", "known_error": "In our tests on 21 metals, its reflectance near 633 nm missed the measured one by 4 percentage points in the median, but by 19 to 28 in copper, TiN and AuAl₂, and in an earlier test by 38 in VN."}, "notes": ["The spectrum is that of independent particles, without local fields or spin–orbit coupling. The free electrons' damping isn't calculated, but taken as 0.1 eV. The transitions between bands are smeared by 0.1 eV, and their lifetimes, which would smooth peaks and dips, are left out.", "A reflectance is a flat surface's at normal incidence, and the colour is that of its mirror reflection in daylight. They and ε are means over polarisations. The film is free-standing and has that mean ε, and the sunlight is AM1.5G. The sphere is far smaller than the wavelength, and a value for a range is a mean over photon energy.", "The lowest plasmon is taken as the first energy at which ε₁ rises through zero with an ε₂ under 2, or under 5 if that zero is sharp. The strongest peak of energy loss can lie far higher. Over 8 eV ε₁ often grazes zero, so the plasmon can be many eV wide, and another zero could have counted. Its energy hasn't been tested against measurement."], "values": {"unscreened_plasma_energy_of_free_electrons_eV": 5.59, "least_unscreened_plasma_energy_over_polarisations_eV": 5.0, "polarisation_of_plasmon_and_onset": "along b", "lowest_plasmon_eV": 13.9, "interband_onset_eV": null, "reflectance_percent": {"450 nm": 53, "550 nm": 62, "633 nm": 64, "650 nm": 64}, "permittivity_at_633_nm": {"ε1": -8.6, "ε2": 24}, "interband_ε2": {"0.5 eV": 108, "0.75 eV": 72, "1 eV": 53, "1.25 eV": 39, "1.5 eV": 29, "2 eV": 23, "3 eV": 16, "5 eV": 16}, "plasmonic_quality_−ε1/ε2_at_633_nm": 0.36, "colour_CIELAB": {"L*": 83, "a*": -1, "b*": 7, "C*": 7}, "sunlight_absorbed_by_an_opaque_piece_percent": 31, "daylight_through_a_10_nm_film_percent": 20, "width_of_hyperbolic_range_eV": 0.0, "absorption_of_a_small_sphere_in_water_um2_per_um3": {"400 to 700 nm": 14, "700 to 1350 nm": 3.4}, "mean_interband_ε2_from_800_to_2500_nm": 57}, "structure": {"cell": {"a": 4.71, "b": 6.569, "c": 13.758}, "sites": [["Ta", "2a", 0, 0, 0], ["Ta", "4i", 0, 0, 0.3321], ["Ta", "4j", 0.5, 0, 0.1652], ["Nb", "4h", 0, 0.2511, 0.5], ["Nb", "8l", 0, 0.2484, 0.1673], ["Pd", "2d", 0.5, 0, 0.5]], "relaxed_in": "r²SCAN", "starting_structure": "a calculated one from the Alexandria database"}, "ground_state": {"method": "r²SCAN", "program": "dft", "energy_above_hull_meV_per_atom": 37, "magnetic_order": "none"}, "notes_on_the_results": {"notes": ["The free electrons' plasma energy is 5.59 eV (5.3 along a, 6.4 along b and 5.0 along c). The plasmon is given for light polarised along b, where the crystal conducts best. That polarisation's ε₁ first rises through zero at 3.90 eV, but with an ε₂ of 13 that is too damped to count as a plasmon. The lowest zero that is sharp, or has little loss, is the plasmon at 13.90 eV.", "Up to 8 eV, the mean ε₂ of the transitions between bands has a local peak of 17 at 4.7 eV. For light polarised along b, the ε₂ of the transitions between bands is already over 1 at 0.3 eV, the lowest energy that is looked at, so no onset is given. A clear window, in which it stays under 1 just above the plasmon, is looked for only where the plasmon lies under 5 eV.", "At 633 nm, depending on the polarisation, it reflects 63% along a, 63% along b and 65% along c, a contrast of 2 points.", "The absorption of a small sphere of it in water has no strong, clear peak between 0.5 and 5 eV, but rises to 33 μm² per μm³ by 5 eV. The sphere's plasmon needs ε₁ near −3.5 and a small ε₂.", "From 3.87 eV to 4.09 eV, ε₁ is negative for one polarisation and positive for another, and that is the widest of several such stretches. But to count as hyperbolic it has to be larger in size than ε₂ in both, and no such range is 0.05 eV wide. Within that stretch it comes nearest at 3.98 eV, where ε is 0.92 + 12i along a, 0.47 + 13i along b and −0.91 + 13i along c."]}, "run_times": {"this_property": ["r²SCAN single point with independent-particle optics (12 atoms, 320 k-points, 160-point k-mesh for the optics, 207 bands, k·p interpolation between the k-points): 3.4 min on 4 vCPUs (AMD EPYC)."]}}